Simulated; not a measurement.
{"formula": "C8H14N4O4S2Zn", "space_group": "C2/c", "property": "band gap", "method": {"name": "HSE06, without phonons or spin–orbit coupling, but for the values that name the coupling", "program": "dft", "known_error": "In our tests on 150 semiconductors to which it gave 1 to 4 eV, HSE06 missed the measured gap by 0.3 eV on average, and was up to about 1 eV too narrow in ionic ones."}, "notes": ["HSE06's band edges were sought on its k-mesh, at points where the ground state's bands lie at or near their edges, and where its own levels pointed to a narrower gap. So a place that symmetry doesn't fix is usually taken from those bands, and is only rough.", "Coordinates of k are in the reciprocal axes of the conventional cell."], "values": {"band_gap_eV": 3.79, "gap_type": "indirect, but nearly direct", "valence_top_at": "near k = (0.65, 0, 0.29)", "conduction_bottom_at": "Γ", "least_direct_gap_eV": 3.82, "least_direct_gap_at": "Γ", "band_gap_with_spin_orbit_eV": 3.79}, "structure": {"cell": {"a": 14.661, "b": 8.935, "c": 11.747, "beta": 113.98}, "sites": [["Zn", "4e", 0, 0.0358, 0.25], ["C", "8f", 0.0315, 0.2736, 0.4659], ["C", "8f", 0.1087, 0.3913, 0.6716], ["C", "8f", 0.1843, 0.0719, 0.9115], ["C", "8f", 0.2396, 0.32, 0.01], ["O", "8f", 0.0957, 0.1212, 0.8473], ["O", "8f", 0.209, 0.0611, 0.4105], ["N", "8f", 0.0334, 0.3002, 0.578], ["N", "8f", 0.1004, 0.3331, 0.4333], ["H", "8f", 0.016, 0.2414, 0.8981], ["H", "8f", 0.0849, 0.4113, 0.7467], ["H", "8f", 0.1011, 0.2972, 0.3517], ["H", "8f", 0.1165, 0.4988, 0.6322], ["H", "8f", 0.1677, 0.3717, 0.4983], ["H", "8f", 0.1815, 0.3358, 0.7099], ["H", "8f", 0.1639, 0.3623, 0.9663], ["S", "8f", 0.0684, 0.1712, 0.1376]], "relaxed_in": "r²SCAN+rVV10", "starting_structure": "a measured one from the Crystallography Open Database"}, "ground_state": {"method": "r²SCAN+rVV10", "program": "dft", "energy_above_hull_meV_per_atom": 155, "band_gap_eV": 2.82, "magnetic_order": "none"}, "notes_on_the_results": {"notes": ["Spin–orbit coupling doesn't change the gap in r²SCAN on this structure, and so is taken not to change HSE06's.", "The remaining notes are on the crystal's structure and ground state.", "Its volume ends 7% smaller than in the measured structure from which it began. The calculation leaves out thermal and zero-point expansion."]}, "run_times": {"this_property": ["HSE06 single point with band energies (66 atoms, 15 k-points, bands at 7 k-points): 48 s on 32 vCPUs (AMD EPYC).", "r²SCAN single point, 2 runs (66 atoms): 6 s (15 k-points) and 12 s (60 k-points) on 16 vCPUs (AMD EPYC).", "r²SCAN single point with band energies, 3 runs (66 atoms, 15 k-points): from 11 s (bands at 16 k-points) to 15 s (bands at 17 k-points) on 16 vCPUs (AMD EPYC), summing to 41 s.", "r²SCAN+SOC single point with band energies (66 atoms, 15 k-points, with a search for the band edges over many further k-points): 41 s on 16 vCPUs (AMD EPYC).", "Together these used 52 vCPU-minutes.", "Of these, the runs added for a study of the band edges with spin–orbit coupling (methods run: r²SCAN, r²SCAN+SOC) used 27 vCPU-minutes.", "A calculation may also rest on runs that weren't added for it."]}}